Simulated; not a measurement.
{"formula": "Zr3O2", "space_group": "R-3c", "property": "core-level shift in X-ray photoemission", "of": {"line": "O 1s", "reference": "IrO₂, in space group 136"}, "method": {"name": "r²SCAN without spin–orbit coupling, with a core electron lifted to the Fermi level on one atom in a supercell of 40 atoms, and the valence electrons relaxed (ΔSCF). Our own script subtracts the reference crystal's result", "program": "VASP 6.6.1", "known_error": "In our tests on 43 lines of metals it missed the measured shifts by 0.3 eV on average, and Pd's and Pt's in intermetallics were about 0.6 too high."}, "notes": ["A positive shift is a higher binding energy than the reference's. The initial-state part is from the level's depth in the ground state, and the screening part is positive where the hole is screened less well than in the reference. Satellites, vibrations and surfaces are left out.", "The level's depth is from the crystal's own cell, and the screening part from two runs of the supercell with the same settings, with the hole and without. There the hole's atom is a species of its own, and the others may have softer PAW files.", "The reference was calculated at its measured structure."], "structure": {"cell": {"a": 5.603, "c": 15.866}, "sites": [["Zr", "18e", 0.3312, 0, 0.25], ["O", "12c", 0, 0, 0.1627]], "relaxed_in": "r²SCAN", "starting_structure": "a calculated one from the Alexandria database"}, "values": {"binding_energy_from_the_fermi_level_eV": 531.9, "binding_energy_shift_eV": 1.9, "initial_state_part_eV": 1.34, "screening_part_eV": 0.56, "counted_from": "the Fermi level", "reference_counted_from": "the Fermi level"}, "ground_state": {"method": "r²SCAN", "program": "our DFT code", "energy_above_hull_meV_per_atom": 64, "magnetic_order": "none"}, "run_times": {"this_property": ["VASP, r²SCAN ground state with its core levels, 2 runs: 61 s (6 atoms, 1,408 k-points) and 1.7 min (10 atoms, 9×9×9 k-mesh) on 16 vCPUs.", "VASP, r²SCAN ΔSCF core-level binding energy from a ground state and a core-hole run, 2 runs: 4.4 min (40 atoms, 50 k-points) and 15 min (48 atoms, 75 k-points) on 16 vCPUs.", "Together these used 5.8 vCPU-hours.", "Its runs, timed or not, include those on its reference."]}}